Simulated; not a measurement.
{"formula": "Bi3Te2S", "space_group": "P-3m1", "property": "Seebeck coefficient against doping and temperature", "of": {"carriers": "holes"}, "method": {"name": "Boltzmann equation at a constant relaxation time, on r²SCAN's bands with spin–orbit coupling and without rVV10", "program": "The DFT code and BoltzTraP2 26.3.1", "known_error": "In our tests on six undoped semimetals at 300 K, it had the wrong sign in four, and missed the measured coefficients by 9 to 177 μV/K. In later tests with the DFT code on ScAs and WSi₂, whose bands overlap by over 1 eV, it had the right signs, and missed their small coefficients by up to 7 μV/K. In our tests on 18 doped crystals with gaps under 1 eV in r²SCAN, it missed 76 measured coefficients by 24 μV/K in the median, and nine in ten by under 100. Our checks add no k-points between the lines that a note describes, so a value can occasionally be off by several times what they show, above all where many bands cross near an edge, as in a supercell."}, "notes": ["The undoped values hang on the gap, and the coefficient above all on the assumption that electrons and holes have the same relaxation time.", "Each mass is that of one parabolic band with as many holes and the same conductivity or Seebeck coefficient. Those are of the holes alone, and count the undoped crystal's own among them.", "While one sign of carrier conducts, the coefficient depends on how the relaxation time changes with energy, and not on its length. The second set of values has scattering in proportion to the density of states, which in doped crystals missed measurements by more, nearly always falling short, and sometimes had the wrong sign.", "Doping only moves the Fermi level in the static crystal's bands, which is crude at 10²¹ per cm³. Phonon drag and polarons are left out, and whether the crystal can be so doped or so heated isn't calculated.", "The remaining notes are on the crystal's structure and ground state.", "The ground state's two gaps alone don't show whether spin–orbit coupling has inverted the bands."], "caution": "Some of these results are doubtful; see the notes after them.", "values": {"net_doping_per_cm3": [1e+18, 1e+19, 1e+20, 1e+21], "seebeck_coefficient_microvolt_per_K": {"300 K": [84, 108, 114, 12], "600 K": [24, 30, 71, 31], "900 K": [1, 3, 28, 47]}, "seebeck_coefficient_with_scattering_by_density_of_states_microvolt_per_K": {"300 K": [92, 90, 49, 0], "600 K": [45, 48, 66, 20], "900 K": [35, 37, 51, 33]}, "seebeck_coefficient_by_axis_microvolt_per_K": {"a": {"300 K": [89, 112, 116, 12], "600 K": [32, 37, 76, 31], "900 K": [9, 11, 35, 47]}, "c": {"300 K": [-26, 1, 36, 25], "600 K": [-148, -144, -97, 54], "900 K": [-165, -164, -149, null]}}, "conductivity_over_relaxation_time_1e18_per_ohm_m_s": {"300 K": [2.2, 2.4, 6.0, 18], "600 K": [6.0, 6.1, 7.1, 19], "900 K": [9.2, 9.2, 9.6, 19]}, "conductivity_over_relaxation_time_by_axis_1e18_per_ohm_m_s": {"a": {"300 K": [3.1, 3.5, 8.8, 27], "600 K": [8.6, 8.7, 10, 28], "900 K": [13, 13, 14, 28]}, "c": {"300 K": [0.29, 0.3, 0.47, 0.95], "600 K": [0.74, 0.72, 0.6, 0.95], "900 K": [1.3, 1.2, 1.0, 1.0]}}, "undoped_seebeck_coefficient_microvolt_per_K": {"300 K": 80, "600 K": 24, "900 K": 0}, "undoped_seebeck_coefficient_with_scattering_by_density_of_states_microvolt_per_K": {"300 K": 92, "600 K": 45, "900 K": 35}, "undoped_seebeck_coefficient_by_axis_microvolt_per_K": {"a": {"300 K": 86, "600 K": 31, "900 K": 8}, "c": {"300 K": -29, "600 K": -149, "900 K": -165}}, "undoped_conductivity_over_relaxation_time_1e18_per_ohm_m_s": {"300 K": 2.2, "600 K": 6.0, "900 K": 9.2}, "undoped_conductivity_over_relaxation_time_by_axis_1e18_per_ohm_m_s": {"a": {"300 K": 3.1, "600 K": 8.6, "900 K": 13}, "c": {"300 K": 0.29, "600 K": 0.74, "900 K": 1.3}}, "undoped_carriers_of_each_sign_per_cm3": {"300 K": 2e+19, "600 K": 8.6e+19, "900 K": 1.6e+20}, "fermi_level_below_the_valence_band_top_eV": {"300 K": [0.0, 0.0, 0.05, 0.29], "600 K": [0.0, 0.01, 0.04, 0.29], "900 K": [0.01, 0.01, 0.04, 0.29]}, "conductivity_mass_in_electron_masses": {"300 K": [0.36, 0.37, 0.49, 1.6], "600 K": [0.65, 0.66, 0.71, 1.5], "900 K": [0.87, 0.88, 0.91, 1.5]}, "seebeck_mass_in_electron_masses": {"300 K": [0.94, 0.95, 1.0, 0.4], "600 K": [0.89, 0.88, 0.86, 0.52], "900 K": [0.77, 0.77, 0.75, 0.58]}, "highest_power_factor_over_relaxation_time_1e10_W_per_m_K2_s": {"300 K": 7.8, "600 K": 5.9, "900 K": 4.7}, "doping_at_that_power_factor_per_cm3": {"300 K": 9e+19, "600 K": 2e+20, "900 K": 5e+20}, "seebeck_coefficient_at_that_power_factor_microvolt_per_K": {"300 K": 117, "600 K": 79, "900 K": 58}, "gap_of_these_bands_eV": 0.05}, "structure": {"cell": {"a": 4.317, "c": 24.045}, "sites": [["Bi", "2c", 0, 0, 0.1038], ["Bi", "2d", "1/3", "2/3", 0.2764], ["Bi", "2d", "1/3", "2/3", 0.5354], ["Te", "2c", 0, 0, 0.3502], ["Te", "2d", "1/3", "2/3", 0.8092], ["S", "2d", "1/3", "2/3", 0.0529]], "relaxed_in": "r²SCAN+rVV10", "starting_structure": "a calculated one from the Materials Project"}, "ground_state": {"method": "r²SCAN+rVV10", "program": "dft", "energy_above_hull_meV_per_atom": 53, "magnetic_order": "none"}, "notes_on_the_results": {"notes": ["The undoped crystal's own electrons and holes change the coefficient by 10 μV/K or more up to 10¹⁹ per cm³ at 300 K, up to 10²⁰ at 600 K and up to 10²⁰ at 900 K, and the second set's often at heavier doping and lower temperature too. Those values hang on the gap, and on giving electrons and holes the same relaxation time. r²SCAN usually makes a gap too narrow. HSE06 gives these bands a gap of 0.04 eV.", "The bands have a gap of 0.05 eV, against a gap or overlap of under 0.05 eV without spin–orbit coupling. A narrow gap or an overlap can change much with the method, and these results with it.", "The sums count the calculated bands' states within 1.2 eV of the band edges, with BoltzTraP2's limit on the Fermi function's argument (fd._FD_XMAX) set to 60. For the second set, our script finds the mean squared velocity at each energy in bins of 0.005 meV, on up to eight randomly shifted k-meshes.", "BoltzTraP2 interpolated the bands from 993 k-points that symmetry leaves distinct, and misses further points near the edges by about 2 meV. The crystal's lattice planes lie up to 24.0 Å apart, so each k-point near a band edge was put on a line of 16 across the zone, at right angles to those planes. As a check, the sums were repeated with lines of half as many, and with a Fourier series that is smoother from one line to the next, and on a coarser mesh of the interpolated bands, each time with other random shifts. That changes the given tables of Seebeck coefficients and conductivities by 5% or less, with a coefficient's size taken as at least 86 μV/K and at most 500. Any that it changes by over 5%, or doesn't give, is null, as is an axis's coefficient wherever its conductivity is. So is any mass or power factor that rests on one, or itself changes by over 10%, or whose best doping isn't settled.", "If the real crystal has a gap, even HSE06 may leave it too narrow or closed, since the structure was relaxed without one, which can move the bonds that set it.", "The values without an axis are for grains of all orientations side by side. It can conduct under 5% as well along c as it does at best, so the coefficient there is of little use, and a few carriers of the other sign can set it.", "The highest power factor is sought among the dopings of 10¹⁷ to 10²¹ per cm³ that give the coefficient the carriers' own sign, and leave the Fermi level within 0.5 eV of the gap. At 600 and 900 K its coefficient is under 100 μV/K in size, so the carriers' own conduction of heat would leave a poor thermoelectric.", "The remaining notes are on the crystal's structure and ground state.", "Another structure of this formula, one built by analogy with a form of Bi₃Te₂Se, in space group P-3m1 too but with its atoms arranged differently, lies 48 meV per atom below the crystal.", "The ground state's bands, in r²SCAN+rVV10, touch or overlap only slightly, and that functional can close a real gap."]}, "run_times": {"this_property": ["r²SCAN single point, 2 runs (12 atoms): 6 s (27 k-points) and 12 s (144 k-points) on 4 vCPUs (AMD EPYC).", "r²SCAN single point with band energies, 2 runs (12 atoms, 98 k-points): 13 s (bands at 71 k-points) and 14 s (bands at 232 k-points) on 16 vCPUs (AMD EPYC).", "r²SCAN single point with band energies, 2 runs (12 atoms, 98 k-points): 14 s (bands at 14 k-points) and 16 s (bands at 15 k-points) on 4 vCPUs (AMD EPYC).", "r²SCAN+SOC single point with band energies, 8 runs (12 atoms, 98 k-points): from 22 s (bands at 19 k-points) to 8.8 min (bands at 211 k-points) on 16 vCPUs, summing to 26 min.", "BoltzTraP2, band interpolation and Boltzmann transport, 4 runs (12 atoms, 13 bands): from 27 s (501 irreducible k-points) to 71 s (993 irreducible k-points) on 4 vCPUs (AMD EPYC), summing to 3.5 min.", "Together these used 7.3 vCPU-hours."]}}